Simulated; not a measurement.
{"formula": "SnS", "space_group": "Pnma", "property": "vacancy", "of": {"defect": "Sn vacancy", "charge": 0}, "method": {"name": "r²SCAN+rVV10 supercell, relaxed in a fixed cell", "program": "dft", "known_error": "In 25 pure metals the vacancy's energy was 0.3 eV from the measured one on average and up to 1.1 eV off, and five vacancies other than O's in compounds with a gap were 0.2 to 1.1 eV too low; no alloy or metallic compound was checked, and of magnetic compounds only two oxides, whose O vacancies were 0.3 and 0.9 eV too high."}, "notes": ["It is in a supercell of 64 atoms that repeats every 11.9 Å.", "In the compound the chemical potential of Sn is at most its element's, and wherever it is lower, the vacancy costs less by as much.", "A hybrid might put the form with bonded anions lowest, since a functional without exact exchange favours holes that are spread out. HSE with 34.5% exact exchange and spin–orbit coupling puts the Te–Te pair of CdTe's Cd vacancy 0.52 eV under the tetrahedral form (Kavanagh et al., arXiv:2103.00984).", "This functional tends to spread holes that may really be localised, with a distortion and a deep level, and no starting structure was made to localise a single one.", "Only the neutral defect was calculated, though in a crystal with a gap a charged one may cost less.", "The values leave out spin–orbit coupling."], "caution": "Some of these results are doubtful; see the notes after them.", "structure": {"cell": {"a": 11.176, "b": 3.956, "c": 4.444}, "sites": [["Sn", "4c", 0.1186, 0.25, 0.1289], ["S", "4c", 0.3501, 0.25, 0.0154]], "relaxed_in": "r²SCAN+rVV10", "starting_structure": "a measured one from the Crystallography Open Database"}, "values": {"formation_energy_with_its_atom_put_in_its_element_eV": 1.82, "the_same_with_no_atom_moved_eV": 2.33, "element_as": "grey Sn (space group Fd-3m)", "change_of_net_moment_muB": 0.0}, "ground_state": {"method": "r²SCAN+rVV10", "program": "dft", "energy_above_hull_meV_per_atom": 0, "magnetic_order": "none"}, "notes_on_the_results": {"notes": ["Relaxing moves the nearest atoms: 3 S by 0.13 Å outwards on average.", "The crystal's gap in r²SCAN+rVV10 is 0.98 eV, and the vacancy leaves 2.0 holes in the valence band or near it. Electrons or holes crowd the band of so small a cell, and an estimate of that, 0.30 eV, has been taken off the energy. Even so, the vacancy's energy can lie 0.5 eV from a lone one's.", "A learned potential (PET-OMat) gave DFT its first guess, and found no other low minimum by pushing the atoms around this vacancy. Four further starting structures for DFT had a new bond between two of the vacancy's anions. Those gave no clearly lower form. Also relaxed: the same site from a starting structure with bonded anions, 0.65 eV higher (its largest move is S's 1.25 Å and its shortest new contact is S–S at 2.11 Å); the same site from a starting structure with bonded anions, 0.74 eV higher (its largest move is S's 0.92 Å and its shortest new contact is S–S at 2.12 Å); the same site from a starting structure with bonded anions, 1.16 eV higher (its largest move is S's 0.93 Å and its shortest new contact is S–S at 2.09 Å).", "The remaining notes are on the crystal's structure and ground state.", "At its size, the gap in r²SCAN+rVV10 is typically 20 to 40% too narrow, by our tests, and can be under half the real one."]}, "run_times": {"this_property": ["The learned potential PET-OMat, relaxations of a supercell with a vacancy (63 atoms, 1 defect position): 33 s on 16 vCPUs (AMD EPYC).", "r²SCAN+rVV10 relaxation in a fixed cell, 6 runs (9 k-points): from 53 s (64 atoms, 5 steps) to 92 s (63 atoms, 10 steps) on 16 vCPUs (AMD EPYC), summing to 7.8 min.", "r²SCAN+rVV10 single point, 12 runs (63 atoms): from 24 s (9 k-points) to 75 s (9 k-points, spin-polarised) on 16 vCPUs (AMD EPYC), summing to 11 min.", "r²SCAN+rVV10 single point, 2 runs (8 atoms): 5 s (72 k-points) and 8 s (128 k-points) on 4 vCPUs.", "Together these used 5.3 vCPU-hours.", "Its runs, timed or not, include those on the perfect crystal, but not any shared ones behind its element's energy."]}}